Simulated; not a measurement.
{"formula": "Nb3CS3", "space_group": "P2_1/m", "property": "band gap", "method": {"name": "HSE06, without phonons or spin–orbit coupling", "program": "dft", "known_error": "In our tests HSE06 closed several narrow gaps, of up to 0.3 eV, and an optical one of 0.75 eV. A zero can also be false where the real crystal has a lower symmetry."}, "notes": ["The calculation keeps the crystal's symmetry, so it could miss a gap that needs orbitals or charges to order, or atoms to pair."], "values": {"band_gap_eV": 0.0}, "structure": {"cell": {"a": 7.027, "b": 3.348, "c": 9.741, "beta": 90.43}, "sites": [["Nb", "2e", 0.0882, 0.25, 0.3863], ["Nb", "2e", 0.1338, 0.25, 0.8392], ["Nb", "2e", 0.6807, 0.25, 0.3674], ["C", "2e", 0.1161, 0.25, 0.6114], ["S", "2e", 0.1237, 0.25, 0.1242], ["S", "2e", 0.6177, 0.25, 0.1216], ["S", "2e", 0.6187, 0.25, 0.6238]], "relaxed_in": "r²SCAN", "starting_structure": "a calculated one from the Alexandria database"}, "ground_state": {"method": "r²SCAN", "program": "dft", "energy_above_hull_meV_per_atom": 49, "band_gap_eV": 0.0, "magnetic_order": "none"}, "run_times": {"this_property": ["HSE06 single point with band energies (14 atoms, 72 k-points, bands at 11 k-points): 48 s on 16 vCPUs (Intel Xeon).", "HSE06 single point (14 atoms, 72 k-points): 25 s on 16 vCPUs (AMD EPYC).", "Together these used 19 vCPU-minutes."]}}